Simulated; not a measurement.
{"formula": "AuSn4", "space_group": "Ccce", "property": "dilute substitutional solute", "of": {"solute": "Zr"}, "method": {"name": "r²SCAN supercell, relaxed in a fixed cell and corrected for its strain", "program": "dft", "known_error": "In pure non-magnetic metals, plain r²SCAN missed 22 measured heats of solution by 0.13 eV on average and up to 0.5, 32 changes of volume by 0.6 Å³ and up to 3.8, with transition metals' the worst, and 18 bindings with a vacancy by 0.07 eV and up to 0.2, and all three heats at saturation were 0.3 to 0.7 eV too high; no compound was checked."}, "notes": ["One atom of Zr took the place of one of Sn or Au in a supercell of 60 atoms that repeats every 11.9 Å, and the atoms were relaxed in the fixed cell. Each of two unlike sites was calculated.", "The values leave out spin–orbit coupling.", "The remaining notes are on the crystal's structure and ground state.", "r²SCAN puts grey tin, the reference for Sn, about 0.1 eV per atom too far below white tin, the metal (against the real difference in Mehl et al., arXiv:2010.07168). So a metal's formation energy can be about 0.1 eV too high for each Sn atom, as our fit to measured intermetallics also finds, with a wide scatter. That changes its energy above the hull only where elemental Sn is a competing phase."], "values": {"replaces": "Sn", "heat_of_solution_from_its_element_eV": -0.66, "chemical_potential_of_the_replaced_atom_for_that_heat_from_its_element_eV": 0.0, "heat_of_solution_at_saturation_eV": 0.84, "change_of_volume_Å3_per_solute_atom": -5.4}, "structure": {"origin_choice": 2, "cell": {"a": 6.577, "b": 11.854, "c": 6.538}, "sites": [["Au", "4a", 0, 0.25, 0.25], ["Sn", "16i", 0.1647, 0.1194, 0.5852]], "relaxed_in": "r²SCAN", "starting_structure": "a calculated one from the Materials Project"}, "ground_state": {"method": "r²SCAN", "program": "dft", "energy_above_hull_meV_per_atom": 85, "magnetic_order": "none"}, "notes_on_the_results": {"notes": ["Its heat of solution on Sn is −0.66 eV, counted from ω-Zr (space group P6/mmm, lower in r²SCAN than its usual form), so dissolving it gives off heat. By these energies the host lies above a mixture of other phases, and so can't grow in equilibrium. The conditions that those would set stand in for its growth, with a chemical potential, counted from the element at 0 K, of 0.00 eV for Sn. The heat would be −0.03 eV on Au. At saturation the heat on Sn is 0.84 eV, with chemical potentials, counted from the elements at 0 K, of −1.50 eV for Zr and 0.00 eV for Sn, in equilibrium with elemental Sn, solid Au₂Sn₃ from our own calculations and solid Zr₃Au₄Sn₄ from OQMD. That heat depends on how stable solid Au₂Sn₃ and solid Zr₃Au₄Sn₄ really are, for which only a predicted structure was used. The higher the heat at saturation, the less dissolves. The host lies 85 meV per atom above its competing phases of other formulas, and is taken as level with them for the chemical potentials, which is a convention: setting them by the host and some of those phases could move a heat by many times that much.", "With the Zr on Sn, relaxing moves the nearest atoms: 2 Au by 0.24 Å outwards on average; 6 Sn by 0.02 to 0.28 Å inwards. The Zr ends 0.44 Å off the site, and as nearest neighbours has 2 Au at 2.89 to 2.91 Å and 8 Sn at 3.05 to 3.42 Å. By the cell's stress and the host's bulk modulus, each atom of Zr would shrink the crystal by 5.4 Å³, or 21% of a mean atom's volume. The Zr has next to no moment.", "On Au the Zr would change the volume by +7.0 Å³, and has 8 Sn at 2.97 Å.", "No site between the atoms was calculated. Each cell was relaxed again after the Zr had been pushed 0.3 Å off its place, so that no symmetry could hold it. That gained no more than 0.02 eV. A lower form may still have been missed. Zero-point motion and the entropy of vibrations are left out."]}, "run_times": {"this_property": ["Choice of a supercell: 2 s on 16 vCPUs (AMD EPYC).", "r²SCAN single point, 7 runs: from 15 s (10 atoms, 750 k-points) to 8.1 min (60 atoms, 5×5×5 k-mesh) on 16 vCPUs (AMD EPYC), summing to 19 min.", "r²SCAN relaxation in a fixed cell, 6 runs (60 atoms, 16 k-points): from 66 s (4 steps) to 3.7 min (10 steps) on 16 vCPUs (AMD EPYC), summing to 13 min.", "Together these used 8.5 vCPU-hours.", "Its runs, timed or not, include those on the perfect crystal, but not any shared ones behind its elements' energies and its competing phases."]}}